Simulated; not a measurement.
{"formula": "Ga2(TeO3)3·3H2O", "space_group": "R3c", "property": "refractive index and optical absorption", "method": {"name": "r²SCAN by independent particles, moved to HSE06's gap, without excitons, local fields, phonons or spin–orbit coupling", "program": "dft", "known_error": "In our tests on 54 crystals with direct gaps over 1.2 eV, it missed the refractive index measured below the gap by 3% on average, while Abbe numbers were about a quarter too high, and absorption near the edge was often only half the measured."}, "notes": ["If p, d or f levels of Te form a band edge, spin–orbit coupling mixes them, which can brighten a weak or forbidden transition, though not one that parity forbids, and can shrink the spread between polarisations.", "Coordinates of k are in the reciprocal axes of the conventional cell.", "The remaining notes are on the crystal's structure and ground state.", "The gap in r²SCAN is typically 20 to 30% too narrow, by our tests."], "structure": {"cell": {"a": 9.426, "c": 19.971}, "sites": [["Ga", "6a", 0, 0, 0], ["Ga", "6a", 0, 0, 0.2449], ["H", "18b", 0.038, 0.4534, 0.1151], ["H", "18b", 0.1034, 0.1854, 0.393], ["Te", "18b", 0.1488, 0.3882, 0.2865], ["O", "18b", 0.0433, 0.1819, 0.4337], ["O", "18b", 0.0364, 0.1915, 0.7992], ["O", "18b", 0.177, 0.4785, 0.7165], ["O", "18b", 0.1775, 0.4839, 0.8551]], "relaxed_in": "r²SCAN", "starting_structure": "a measured one from the Crystallography Open Database"}, "values": {"refractive_index_at_long_wavelengths": 1.88, "electronic_permittivity": 3.53, "refractive_index_at_589_nm": 1.92, "refractive_index_at_589_nm_by_polarisation": {"across c": 1.89, "along c": 1.97}, "birefringence_at_long_wavelengths": 0.07, "birefringence_at_589_nm": 0.077, "abbe_number": 33, "onset_of_direct_absorption_at_1_per_μm_eV": 5.33, "onset_above_band_gap_eV": 0.03, "onset_of_direct_absorption_at_10_per_μm_eV": 5.51, "direct_absorption_at_589_nm_per_μm": 0, "efficiency_of_an_ideal_solar_cell_0.5_μm_thick_by_direct_absorption_percent": 0.0}, "ground_state": {"method": "r²SCAN", "program": "dft", "energy_above_hull_meV_per_atom": 15, "magnetic_order": "none"}, "notes_on_the_results": {"notes": ["Every transition is moved up by 0.89 eV, which makes the least direct gap 5.31 eV, as in HSE06. That is also its band gap, to within 0.02 eV.", "The transition across r²SCAN's least direct gap, at a point near k = (0, 0, 0.4), is weak: its Kane energy 2|p|²/m is 0.19 eV, as a mean over polarisations (0.29 across c and 0.00 along c). That is summed over the 2 transitions within about 0.03 eV of the lowest. The first transition at that point whose mean Kane energy is 1 eV or more lies 0.15 eV higher.", "Some polarisation reaches 1 per μm at 5.31 eV, and at 5.45 eV all of them do, a spread of 0.14 eV. By axis, it is first reached at 5.31 eV across c and 5.45 eV along c.", "Up to 12 eV, the mean ε₂, smoothed by 0.1 eV, has peaks of 3.3 at 5.8 eV, 4.2 at 6.9 eV and 4.1 at 7.6 eV.", "The onsets share the error of HSE06's gap. In our tests on crystals other than halides to which it gave 4 to 6 eV, HSE06 missed 14 measured band gaps by 0.4 eV on average, nearly always too narrow, and 28 edges of absorption by as much, either way."]}, "run_times": {"this_property": ["HSE06 single point with band energies (46 atoms, 16 k-points, bands at 4 k-points): 87 s on 16 vCPUs (AMD EPYC).", "r²SCAN single point with independent-particle optics (46 atoms, 50 k-points, 271 bands, k·p interpolation between the k-points): 48 s on 16 vCPUs (AMD EPYC).", "r²SCAN single point with independent-particle optics (46 atoms, 50 k-points, 1 k-point for the optics, 73 empty bands): 28 s on 16 vCPUs (AMD EPYC).", "Together these used 43 vCPU-minutes."]}}